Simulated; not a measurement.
{"formula": "Ca2B8O15", "space_group": "P-1", "property": "electric field gradients and quadrupole couplings", "method": {"name": "r²SCAN", "program": "dft", "known_error": "In our tests on 74 crystals, none a known magnet or with a U, 83 quadrupole couplings lay typically 10% from the measured ones, but small ones can be far off, and in four salts with nearly degenerate d orbitals Fe's Mössbauer splittings were mostly 1.6 to 3 times too large."}, "notes": ["The gradients are for atoms at rest. Vzz is the tensor's principal value of largest size. A coupling is the size of eQVzz/h, for the isotope's tabulated quadrupole moment Q (Stone, IAEA, INDC(NDS)-0833, 2021). A site's number counts its element's sites in the structure's order.", "The gradients are those of the magnetic state, whose order, uneven filling of the orbitals or slight distortion can give a site a gradient or an asymmetry that the structure's symmetry forbids. Where it makes a site's atoms differ, the largest is given. An NQR line leaves out the hyperfine field of that order, which would split it.", "The remaining notes are on the crystal's structure and ground state.", "Where the moments lie on non-metals, the gap in r²SCAN can be far narrower than a hybrid functional's.", "r²SCAN can choose the wrong magnetic order, or give one to a crystal that really has none."], "caution": "Some of these results are doubtful; see the notes after them.", "structure": {"cell": {"a": 6.465, "b": 9.434, "c": 9.769, "alpha": 115.43, "beta": 89.8, "gamma": 100.07}, "sites": [["Ca", "2i", 0.0214, 0.2025, 0.2498], ["Ca", "2i", 0.339, 0.1762, 0.678], ["B", "2i", 0.0324, 0.1585, 0.9298], ["B", "2i", 0.0873, 0.3969, 0.6342], ["B", "2i", 0.2249, 0.828, 0.4719], ["B", "2i", 0.26, 0.9526, 0.2821], ["B", "2i", 0.2597, 0.5402, 0.3411], ["B", "2i", 0.3086, 0.7521, 0.0198], ["B", "2i", 0.4264, 0.5993, 0.76], ["B", "2i", 0.4356, 0.8262, 0.6818], ["O", "2i", -0.0055, 0.7627, 0.4492], ["O", "2i", 0.0407, 0.9301, 0.2292], ["O", "2i", 0.0423, 0.4936, 0.3419], ["O", "2i", 0.1164, 0.7618, 0.968], ["O", "2i", 0.1003, 0.0476, 0.9901], ["O", "2i", 0.2148, 0.2608, 0.9167], ["O", "2i", 0.2813, 0.9565, 0.4307], ["O", "2i", 0.2904, 0.4368, 0.689], ["O", "2i", 0.2914, 0.8972, 0.6378], ["O", "2i", 0.3544, 0.115, 0.2952], ["O", "2i", 0.3404, 0.6981, 0.7023], ["O", "2i", 0.3445, 0.6979, 0.3897], ["O", "2i", 0.3692, 0.8312, 0.1734], ["O", "2i", 0.3583, 0.4152, 0.2879], ["O", "2i", 0.4385, 0.6667, 0.9233]], "relaxed_in": "r²SCAN", "starting_structure": "a calculated one from the Materials Project"}, "values": {"sites": {"Ca1": {"Vzz_1e21_V_per_m2": 1.88, "asymmetry": 0.95, "isotope": "43Ca", "quadrupole_coupling_size_MHz": 1.85, "highest_NQR_line_MHz": 0.358}, "Ca2": {"Vzz_1e21_V_per_m2": 1.89, "asymmetry": 0.79, "isotope": "43Ca", "quadrupole_coupling_size_MHz": 1.86, "highest_NQR_line_MHz": 0.372}, "B1": {"Vzz_1e21_V_per_m2": 0.52, "asymmetry": 0.97, "isotope": "11B", "quadrupole_coupling_size_MHz": 0.515, "highest_NQR_line_MHz": 0.295}, "B2": {"Vzz_1e21_V_per_m2": 2.55, "asymmetry": 0.31, "Vzz_axis": "at 89° to its shortest bond (to O)", "isotope": "11B", "quadrupole_coupling_size_MHz": 2.5, "highest_NQR_line_MHz": 1.27}, "B3": {"Vzz_1e21_V_per_m2": -0.67, "asymmetry": 0.39, "Vzz_axis": "towards a neighbouring O", "isotope": "11B", "quadrupole_coupling_size_MHz": 0.653, "highest_NQR_line_MHz": 0.335}, "B4": {"Vzz_1e21_V_per_m2": -0.32, "asymmetry": 0.57, "Vzz_axis": "towards a neighbouring O", "isotope": "11B", "quadrupole_coupling_size_MHz": 0.315, "highest_NQR_line_MHz": 0.166}, "B5": {"Vzz_1e21_V_per_m2": 2.46, "asymmetry": 0.37, "Vzz_axis": "at 89° to its shortest bond (to O)", "isotope": "11B", "quadrupole_coupling_size_MHz": 2.41, "highest_NQR_line_MHz": 1.23}, "B6": {"Vzz_1e21_V_per_m2": 2.45, "asymmetry": 0.25, "Vzz_axis": "at 89° to its shortest bond (to O)", "isotope": "11B", "quadrupole_coupling_size_MHz": 2.4, "highest_NQR_line_MHz": 1.21}, "B7": {"Vzz_1e21_V_per_m2": -0.46, "asymmetry": 0.61, "Vzz_axis": "towards a neighbouring O", "isotope": "11B", "quadrupole_coupling_size_MHz": 0.454, "highest_NQR_line_MHz": 0.241}, "B8": {"Vzz_1e21_V_per_m2": 2.68, "asymmetry": 0.22, "Vzz_axis": "at 89° to its shortest bond (to O)", "isotope": "11B", "quadrupole_coupling_size_MHz": 2.63, "highest_NQR_line_MHz": 1.33}, "O1": {"Vzz_1e21_V_per_m2": 7.85, "asymmetry": 0.43, "isotope": "17O", "quadrupole_coupling_size_MHz": 4.86, "highest_NQR_line_MHz": 1.41}, "O2": {"Vzz_1e21_V_per_m2": 8.07, "asymmetry": 0.14, "isotope": "17O", "quadrupole_coupling_size_MHz": 5.0, "highest_NQR_line_MHz": 1.49}, "O3": {"Vzz_1e21_V_per_m2": 7.94, "asymmetry": 0.62, "isotope": "17O", "quadrupole_coupling_size_MHz": 4.91, "highest_NQR_line_MHz": 1.39}, "O4": {"Vzz_1e21_V_per_m2": 8.53, "asymmetry": 0.33, "isotope": "17O", "quadrupole_coupling_size_MHz": 5.28, "highest_NQR_line_MHz": 1.55}, "O5": {"Vzz_1e21_V_per_m2": 28.7, "asymmetry": 0.28, "isotope": "17O", "quadrupole_coupling_size_MHz": 17.8, "highest_NQR_line_MHz": 5.25}, "O6": {"Vzz_1e21_V_per_m2": 20.0, "asymmetry": 0.68, "isotope": "17O", "quadrupole_coupling_size_MHz": 12.4, "highest_NQR_line_MHz": 3.45}, "O7": {"Vzz_1e21_V_per_m2": 9.51, "asymmetry": 0.56, "isotope": "17O", "quadrupole_coupling_size_MHz": 5.88, "highest_NQR_line_MHz": 1.67}, "O8": {"Vzz_1e21_V_per_m2": 8.58, "asymmetry": 0.29, "isotope": "17O", "quadrupole_coupling_size_MHz": 5.31, "highest_NQR_line_MHz": 1.57}, "O9": {"Vzz_1e21_V_per_m2": 9.02, "asymmetry": 0.96, "isotope": "17O", "quadrupole_coupling_size_MHz": 5.58, "highest_NQR_line_MHz": 1.49}, "O10": {"Vzz_1e21_V_per_m2": 8.16, "asymmetry": 0.38, "isotope": "17O", "quadrupole_coupling_size_MHz": 5.05, "highest_NQR_line_MHz": 1.47}, "O11": {"Vzz_1e21_V_per_m2": 8.63, "asymmetry": 0.17, "isotope": "17O", "quadrupole_coupling_size_MHz": 5.34, "highest_NQR_line_MHz": 1.59}, "O12": {"Vzz_1e21_V_per_m2": 8.49, "asymmetry": 0.26, "isotope": "17O", "quadrupole_coupling_size_MHz": 5.25, "highest_NQR_line_MHz": 1.56}, "O13": {"Vzz_1e21_V_per_m2": 8.63, "asymmetry": 0.34, "isotope": "17O", "quadrupole_coupling_size_MHz": 5.34, "highest_NQR_line_MHz": 1.57}, "O14": {"Vzz_1e21_V_per_m2": 8.68, "asymmetry": 0.25, "isotope": "17O", "quadrupole_coupling_size_MHz": 5.37, "highest_NQR_line_MHz": 1.59}, "O15": {"Vzz_1e21_V_per_m2": 9.36, "asymmetry": 0.06, "isotope": "17O", "quadrupole_coupling_size_MHz": 5.8, "highest_NQR_line_MHz": 1.74}}}, "ground_state": {"method": "r²SCAN", "program": "dft", "energy_above_hull_meV_per_atom": 73, "magnetic_order": "ferromagnetic", "kind_of_order_is_decided_in_this_method": false}, "notes_on_the_results": {"notes": ["By Löwdin's projections, B2's p orbital along the axis of Vzz holds 0.51 electrons, and the two across it 0.62 each on average; B5's p orbital along the axis of Vzz holds 0.51 electrons, and the two across it 0.62 each on average; B8's p orbital along the axis of Vzz holds 0.49 electrons, and the two across it 0.62 each on average. These counts move charge from anions to cations, so they compare only between sites with like neighbours, and to about 0.03 electron. In our tests an imbalance of under 0.2 electron followed the gradient poorly.", "Where the asymmetry is near 1, Vzz's sign and axis say little.", "The remaining notes are on the crystal's structure and ground state.", "The crystal's relaxation moved far from the starting structure.", "The magnetic order is undecided, since the lowest states are too close to rank with confidence.", "The gap depends on the order: in r²SCAN and on the same k-points, another state, with opposed spins and no net moment, has a gap that is 0.08 eV wider."]}, "run_times": {"this_property": ["r²SCAN single point with electric field gradients (50 atoms, 80 k-points, spin-polarised): 1.8 min on 16 vCPUs (AMD EPYC).", "r²SCAN single point (50 atoms, 80 k-points, spin-polarised): 2.3 min on 16 vCPUs (AMD EPYC).", "Together these used 66 vCPU-minutes."]}}